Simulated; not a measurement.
{"formula": "MnV2Se4S2", "space_group": "R3m", "property": "lattice thermal conductivity", "of": {"temperature_K": 300}, "method": {"name": "the phonons' Boltzmann equation with three-phonon, four-phonon and isotope scattering but none by electrons or spins, and wave-like tunnelling between branches, on forces from r²SCAN+rVV10", "program": "The DFT code, phono3py 4.13 and FourPhonon 1.3, with our own scripts for the force constants", "known_error": "In our test on six metals, against the lattice's part in published calculations that have the electrons' scattering, three came within 15% and three were about 2 to 4 times too high, and four carbides and nitrides that we checked for their high values were 4 to 9 times too high."}, "notes": ["The conductivity is a mean over directions, for the perfect lattice as it is at 0 K, whether or not that survives to this temperature.", "The force constants were fitted to the forces in 40 randomly displaced supercells, without the long-range forces of Born charges, which need a gap.", "The strongest bonds set the cubic forces' share, which says little of a loosely held atom.", "The carriers' medians are weighted by the heat that each mode carries, and that of the free path needn't be the product of the other two. These medians follow whichever modes still carry the heat, so more scattering can raise them.", "Branches are counted from the lowest at each wavevector.", "The phonons' mesh has 1,089 wavevectors, and a listed mode's share of the heat is that of all its equivalent wavevectors together. The modes nearest Γ also stand for the longer waves that the mesh misses, so their shares, and those of the lowest frequencies, depend on the mesh.", "The grains' walls are taken to scatter every phonon.", "The crystal is taken as perfectly ordered, and any mixing of its elements on one kind of site, as in a solid solution, would usually lower the conductivity, and greatly if their masses differ widely.", "An element's sites are numbered in the order in which the structure lists them.", "The heat capacity and the diffusivity too are the vibrations' alone.", "The supercells' electrons are smeared by 0.2 eV, which weakens any anomaly that comes from the Fermi surface.", "Wavevectors q are in the reciprocal axes of the conventional cell.", "The remaining notes are on the crystal's structure and ground state.", "Without a U, r²SCAN+rVV10 can turn an insulating sulfide or selenide with moments into a metal, as r²SCAN did GaV₄S₈ in our tests, though most such metals had no gap in HSE06 either.", "r²SCAN+rVV10 can give a metal moments that are too large, or that the real one lacks, and can choose the wrong order."], "caution": "Some of these results are doubtful; see the notes after them.", "structure": {"cell": {"a": 3.332, "c": 55.571}, "sites": [["Mn", "3a", 0, 0, 0], ["V", "3a", 0, 0, 0.2239], ["V", "3a", 0, 0, 0.775], ["Se", "3a", 0, 0, 0.08], ["Se", "3a", 0, 0, 0.1369], ["Se", "3a", 0, 0, 0.8621], ["Se", "3a", 0, 0, 0.919], ["S", "3a", 0, 0, 0.3082], ["S", "3a", 0, 0, 0.3585]], "relaxed_in": "r²SCAN+rVV10", "starting_structure": "a calculated one from the Alexandria database"}, "values": {"conductivity_W_per_m_K": 21, "conductivity_by_axis_W_per_m_K": null, "isotopically_pure_conductivity_W_per_m_K": 22, "conductivity_in_100_nm_grains_W_per_m_K": 12, "frequency_below_which_heat_is_carried_in_100_nm_grains_cm-1": {"50%": 87, "90%": 156}, "percent_of_heat_by_the_lowest_three_branches_in_100_nm_grains": 30, "lattice_thermal_diffusivity_mm2_per_s": 11, "isochoric_heat_capacity_MJ_per_m3_K": 1.92, "heat_carriers": {"median_free_path_nm": 66, "median_speed_km_per_s": 2.7, "median_lifetime_ps": 19, "percent_of_heat_capacity_that_carries_half_the_heat": 3.9}, "frequency_below_which_heat_is_carried_cm-1": {"50%": 70, "90%": 138}, "percent_of_heat_by_frequency_cm-1": {"0 to 40": 14, "40 to 60": 25, "60 to 80": 15, "80 to 100": 19, "100 to 120": 8, "120 to 140": 10, "140 to 160": 4, "160 to 180": 1, "over 180": 4}, "percent_of_heat_by_branch": {"1": 11, "2": 11, "3": 8, "4": 9, "5": 9, "6": 6, "7 to 27": 45}, "modes_that_carry_the_most_heat": [{"branch": 7, "at": "q = (1/11, 0, 0)", "equivalent_wavevectors": 6, "frequency_cm-1": 52, "speed_km_per_s": 4.8, "lifetime_ps": 57, "percent_of_heat": 1.9}, {"branch": 7, "at": "q = (0, 1/11, 1/3)", "equivalent_wavevectors": 6, "frequency_cm-1": 52, "speed_km_per_s": 4.8, "lifetime_ps": 57, "percent_of_heat": 1.8}, {"branch": 7, "at": "q = (1/11, 0, 1/3)", "equivalent_wavevectors": 6, "frequency_cm-1": 53, "speed_km_per_s": 4.7, "lifetime_ps": 54, "percent_of_heat": 1.7}, {"branch": 7, "at": "q = (0, 1/11, 2/3)", "equivalent_wavevectors": 6, "frequency_cm-1": 52, "speed_km_per_s": 4.7, "lifetime_ps": 55, "percent_of_heat": 1.5}, {"branch": 7, "at": "q = (1/11, 0, 2/3)", "equivalent_wavevectors": 6, "frequency_cm-1": 53, "speed_km_per_s": 4.6, "lifetime_ps": 50, "percent_of_heat": 1.4}, {"branch": 7, "at": "q = (0, 1/11, 1)", "equivalent_wavevectors": 6, "frequency_cm-1": 53, "speed_km_per_s": 4.6, "lifetime_ps": 49, "percent_of_heat": 1.1}, {"branch": 7, "at": "q = (1/11, 0, 1)", "equivalent_wavevectors": 6, "frequency_cm-1": 53, "speed_km_per_s": 4.4, "lifetime_ps": 44, "percent_of_heat": 0.9}, {"branch": 2, "at": "q = (1/11, 0, 0)", "equivalent_wavevectors": 6, "frequency_cm-1": 32, "speed_km_per_s": 2.9, "lifetime_ps": 69, "percent_of_heat": 0.8}], "heat_capacity_weighted_anharmonic_linewidth_percent_of_frequency": 0.82, "cubic_forces_at_classical_thermal_displacements_percent_of_harmonic": 17, "four_phonon_percent_of_heat_carrying_phonons_scattering": 5, "tunnelling_percent_of_conductivity": 0}, "ground_state": {"method": "r²SCAN+rVV10", "program": "dft", "energy_above_hull_meV_per_atom": 134, "magnetic_order": "ferrimagnetic", "kind_of_order_is_decided_in_this_method": false}, "notes_on_the_results": {"notes": ["The values by direction aren't settled, since the mesh of phonons is too coarse for them.", "The forces are those of the ferrimagnetic state that was calculated, at 0 K. Its spins then have less symmetry than the crystal, so the fit averages the force constants over their domains, and misses the harmonic forces by 1.3%. Heat that the spins carry is left out, and so is their scattering of phonons. That scattering would lower the lattice's part, above all where the spins are disordered.", "In r²SCAN+rVV10 the crystal has no gap, or one of under 0.1 eV. Heat that electrons carry, which is most of a good metal's, is left out, and so is their scattering of phonons. In our test, InAs, InSb and black phosphorus, whose calculated gaps are under 0.1 eV, came within 13% of their measured conductivities. Cu, TiC and θ-TaN came within 15% of the lattice's part in published calculations that have that scattering, but W was 4 times as high. Al was about 2 to 3.5 times as high as published even without it. TiN, HfN, TaC and NbC, which were checked for their high values, were 4 to 9 times as high as published lattice parts.", "The conductivity would be 6% higher without four-phonon scattering, and 14% lower in the relaxation-time approximation.", "Our own correction for the longest sound waves, which phono3py's mesh samples poorly, gives 6% of the conductivity.", "By the fitted force constants, the lowest optical mode at Γ is 20 cm⁻¹, moving the atoms mostly perpendicular to c, with 75% of its kinetic energy on Se (21% on Se4 and 21% on Se3) and 24% on V (14% on V1 and 11% on V2); and the lowest mode of the waves that double the cell, at q = (0, 0, 3/2), is 12 cm⁻¹, moving the atoms mostly perpendicular to c, with 69% of its kinetic energy on Se (26% on Se2 and 26% on Se1) and 22% on V (17% on V2). Under 40 cm⁻¹ the fit can be off by tens of cm⁻¹, and can hide a weak instability. A mode can be low because its atoms are heavy, so these shares needn't show which atom is held most loosely.", "In its harmonic spectrum, by frozen waves, a mode at Γ or on the zone's boundary is too soft, beside the calculation's noise, to be sure of its frequency or that it's real.", "The remaining notes are on the crystal's structure and ground state.", "The crystal's relaxation began in space group P3m1 with 9 atoms in the primitive cell, and didn't keep that symmetry.", "The magnetic order is undecided, since the lowest states are too close to rank with confidence."]}, "run_times": {"this_property": ["Drawing of randomly displaced supercells: 2 s on 4 vCPUs (AMD EPYC).", "r²SCAN+rVV10 single point, 42 runs (spin-polarised): from 3.3 min (108 atoms, 12 k-points) to 15 min (180 atoms, 12 k-points) on 16 vCPUs, summing to 6.0 h.", "r²SCAN+rVV10 single point, 2 runs (180 atoms, 24 k-points, spin-polarised): 4.5 to 7.2 min each on 32 vCPUs (AMD EPYC).", "phono3py and FourPhonon, phonon Boltzmann transport with three-phonon scattering and randomly sampled four-phonon processes, after a fit of force constants to given forces (9 atoms, 1,089 three-phonon q-points): 4.5 min on 16 vCPUs (AMD EPYC).", "Together these used 103 vCPU-hours."]}}